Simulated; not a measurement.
{"formula": "Ca2NiCu2", "space_group": "Immm", "property": "relaxed structure and formation energy", "method": {"name": "r²SCAN", "program": "dft", "known_error": "On alloys and other crystals with few anions or none in our tests, it missed measured formation enthalpies by 0.05 eV per atom and volumes by 1.5% on average. Its competing phases and elements may have used one too. Put on one zero, their energies agreed within 0.13 meV per atom in nine of ten, but about one magnetic run in fifty ended in another state."}, "notes": ["A learned potential took the relaxation's first steps, and DFT finished it. No distortion of lower symmetry was looked for, except any that an order of spins or orbitals brings, so the crystal may be unstable against one.", "The hull is built from a list of measured and predicted phases of these elements, in the same method. Most of those were relaxed by a learned potential and then loosely by DFT, which in a few left the potential's cell as it was.", "In our tests the cohesive energies of 22 transition metals missed by 0.4 eV per atom on average, and a compound carries its elements' errors in proportion.", "The states at the Fermi level are averaged over about 0.1 eV.", "The formation energy is relative to fcc Ca, ferromagnetic fcc Ni and fcc Cu.", "Our list of phases has no other structure of this formula, so none was compared."], "values": {"formation_energy_eV_per_atom": -0.085, "energy_above_hull_meV_per_atom": 28, "cohesive_energy_eV_per_atom": 3.41, "band_gap_eV": 0.0, "states_at_fermi_level_per_eV_per_atom": 0.51, "unenhanced_sommerfeld_coefficient_mJ_per_K2_per_mol_of_atoms": 1.2, "density_g_per_cm3": 4.62, "volume_Å3_per_atom": 19.12, "magnetic_order": "none", "dimensions_of_bonding": 3, "is_polar": false, "nearest_neighbours_Å": {"Cu–Cu": 2.43, "Ni–Cu": 2.47, "Ca–Ni": 3.01}, "neighbours": {"Ca": "4 Ni (2 at 3.01 and 2 at 3.51 Å), 6 Cu (4 at 3.02 and 2 at 3.03 Å) and 5 Ca (1 at 3.39 and 4 at 3.46 Å)", "Ni": "4 Cu at 2.47 Å and 8 Ca (4 at 3.01 and 4 at 3.51 Å) [distorted icosahedron]", "Cu": "2 Cu at 2.43 and 2.54 Å, 2 Ni at 2.47 Å and 6 Ca (4 at 3.02 and 2 at 3.03 Å)"}, "lowest_mixture_of_other_formulas": [{"formula": "CaCu", "space_group": "P2_1/m", "share_of_atoms": 0.55, "formation_energy_eV_per_atom": -0.108, "structure_is_from": "the Materials Project"}, {"formula": "CaNi2", "space_group": "Fd-3m", "share_of_atoms": 0.3, "formation_energy_eV_per_atom": -0.121, "structure_is_from": "the Materials Project"}, {"formula": "CaCu5", "space_group": "P6/mmm", "share_of_atoms": 0.15, "formation_energy_eV_per_atom": -0.115, "structure_is_from": "the Materials Project"}], "energy_above_that_mixture_meV_per_atom": 28}, "structure": {"cell": {"a": 4.293, "b": 4.974, "c": 8.953}, "sites": [["Ca", "4i", 0, 0, 0.3106], ["Ni", "2b", 0, 0.5, 0.5], ["Cu", "4g", 0, 0.2442, 0]], "relaxed_in": "r²SCAN", "before_relaxation": {"source": "a calculated one from the Alexandria database", "space_group": "Immm", "cell": {"a": 4.332, "b": 5.056, "c": 8.956}, "sites": [["Ca", "4i", 0, 0, 0.3088], ["Ni", "2b", 0, 0.5, 0.5], ["Cu", "4g", 0, 0.2475, 0]]}}, "notes_on_the_results": {"notes": ["The relaxed crystal is itself among the listed phases, one from Alexandria.", "No lower state came from starting with parallel or opposed spins."]}, "run_times": {"relaxation_and_ground_state": ["The learned potential PET-OMat, first guess at the structure, which DFT may not use (5 atoms): 7 s on 4 vCPUs (Intel Xeon).", "r²SCAN single point, 8 runs: from 7 s (5 atoms, 320 k-points, light settings) to 27 s (10 atoms, 160 k-points, spin-polarised, light settings) on 4 vCPUs (AMD EPYC), summing to 2.0 min.", "r²SCAN single point, 3 runs (10 atoms, 192 k-points, spin-polarised, light settings): 12 to 16 s each on 16 vCPUs (AMD EPYC), summing to 40 s.", "r²SCAN relaxation (5 atoms, 432 k-points, 6 steps): 27 s on 4 vCPUs (AMD EPYC).", "r²SCAN relaxation (5 atoms, 960 k-points, 4 steps): 10 s on 16 vCPUs (AMD EPYC).", "r²SCAN single point with band energies (5 atoms, 576 k-points, bands at 369 k-points): 35 s on 4 vCPUs (AMD EPYC).", "Together these used 26 vCPU-minutes."]}}